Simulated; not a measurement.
{"formula": "ZnGeN2", "space_group": "Pna2_1", "property": "barrier to an ion's migration", "of": {"ion": "Zn", "charge": 2, "mechanism": "interstitial", "path": "the easiest that leads in all three directions"}, "method": {"name": "r²SCAN in a supercell, on paths from nudged elastic bands in the learned potential PET-MAD", "program": "The DFT code, with UPET 0.3.1 and ASE 3.30 for the paths", "known_error": "For insulators' own interstitials we have compared only four barriers with measurements, and plain r²SCAN was 0.2 to 0.4 eV too low for F in three fluorites, and 0.06 for Ag in AgBr."}, "notes": ["The barrier is the least energy, above the lowest form of one isolated interstitial, at which the hops that were found join into one network in three directions. The energy to make the interstitial, its binding to other defects, and zero-point motion are left out.", "The supercell has 64 atoms and repeats every 9.9 Å, with the crystal's lattice held. The interstitial is made by adding Zn²⁺, against a uniform background charge, so no polaron goes with it.", "The potential's own values, the hops' lengths and the size corrections come from structures that the learned potential PET-MAD relaxed and DFT didn't. The potential was trained on r²SCAN, and has no notion of charge.", "Each energy has its own size correction, for the strain between the defect and its periodic copies, which the potential finds in a cell of 256 atoms.", "The limiting hop is that of DFT's path, and needn't be the one that sets the potential's own barrier.", "Within one search, any second potential only recalculates the energies, with no atom moved, and its figures aren't given here.", "Fixed settings of the search for hops, unless a run says otherwise: BFGS relaxes the defect's forms to 0.015 eV/Å or for 150 steps, whichever comes first. A band starts with 5 to 9 images between its ends, and has springs of 1 eV/Å² and the improved tangent. FIRE moves it to 0.3 eV/Å or for 25 steps, and then, with its top image climbing and looser limits for the others, to 0.04 eV/Å or for 80 steps. A band that passes a resting place is split there. A top image that hasn't settled is then moved on its own, by BFGS. A hop is given up if its ends relax to other places, if over 0.12 eV/Å is left on its top image, or if an atom jumps over 2.2 Å between images. In a larger cell BFGS relaxes each form and saddle to 0.01 eV/Å or for 110 steps, with a saddle kept from moving along its band. Any band still running 120 minutes into the search is stopped, and so is any relaxation at 180 minutes.", "Fixed settings of DFT's correction of a hop: it takes up to 10 quasi-Newton steps, which start from the potential's force constants and move no atom over 0.2 Å. They end once the next is predicted to change the energy by under 0.02 eV, or 0.06 after the last that is allowed, and that change is added. A saddle whose first forces reach 0.15 eV/Å (rms) is also tested by a step off it, if any step is left.", "The remaining notes are on the crystal's structure and ground state.", "The gap in r²SCAN is typically 20 to 30% too narrow, by our tests."], "caution": "Some of these results are doubtful; see the notes after them.", "values": {"barrier_in_all_three_directions_eV": 0.28, "hops_calculated_in_DFT": [{"between": "form A and form A", "atoms_move_by_Å": [2.4, 2.27], "saddle_above_the_lowest_form_eV": 0.14}, {"between": "form A and form B", "length_Å": 2.64, "saddle_above_the_lowest_form_eV": 0.25}, {"between": "form A and form B", "atoms_move_by_Å": [2.27, 1.59], "saddle_above_the_lowest_form_eV": 0.26}, {"between": "form A and form A", "atoms_move_by_Å": [2.4, 1.63], "saddle_above_the_lowest_form_eV": 0.28}, {"between": "form A and form B", "length_Å": 1.63, "direction": "along c", "saddle_above_the_lowest_form_eV": 0.33}], "energy_above_the_lowest_form_eV": {"form A": 0.0, "form B": 0.16}, "neighbours_of_the_ion_that_moves_farthest": {"at_the_limiting_saddle": "3 N at 1.88 to 2.07 Å and 3 Ge at 2.42 to 2.80 Å", "nearest_other_atom_there": "Zn at 2.28 Å", "nearest_N_there_had_they_not_moved": "1.77 to 2.14 Å", "nearest_N_when_it_is_on_its_lattice_site": "4 at 2.04 Å"}, "size_correction_in_the_barrier_eV": -0.01, "by_the_learned_potential_alone": {"barrier_in_all_three_directions_eV": null, "energies_along_the_limiting_hop_without_size_correction_eV": [0.0, 0.04, 0.16, 0.32, 0.36, 0.17, 0.01], "limiting_hop_bows_by_Å": 0.1}}, "structure": {"cell": {"a": 5.447, "b": 6.425, "c": 5.187}, "sites": [["Zn", "4a", 0.0837, 0.1245, 0], ["Ge", "4a", 0.0766, 0.6254, 0.0009], ["N", "4a", 0.0661, 0.61, 0.3596], ["N", "4a", 0.0979, 0.1403, 0.393]], "relaxed_in": "r²SCAN", "starting_structure": "a measured one from the Crystallography Open Database"}, "ground_state": {"method": "r²SCAN", "program": "dft", "energy_above_hull_meV_per_atom": 0, "magnetic_order": "none"}, "notes_on_the_results": {"notes": ["As the potential relaxes it, without DFT, the interstitial can rest in several forms. Form A is at (0.33, 0.37, 0.17), with 2 N at 1.94 to 2.20 Å, 3 more N at 2.27 to 2.33 Å and 3 Ge at 2.50 to 2.87 Å. Form B, which is 0.11 eV higher, is at (0.18, 0.88, 0.36), with 3 N at 1.87 to 2.05 Å and 2 Ge at 2.46 to 2.63 Å.", "The path passes a resting place that DFT didn't calculate, and that the potential, on a structure that it alone relaxed, puts within 0.11 eV of the lowest form. If DFT had it lower than that form, the barrier would be higher by the difference. For the lowest interstitial, the other form and the other saddles, DFT's energy is that of a structure which the potential relaxed and DFT didn't, since DFT's forces on it were already small.", "On the potential's interstitial and saddle, r²SCAN found forces of 0.07 eV/Å (rms). Relaxing the saddle in r²SCAN moved atoms by up to 0.13 Å. That took 1 step for the saddle.", "The easiest path, which crosses the crystal along ⟨011⟩, or along a like direction in a separate row, takes 0.16 eV, by a calculation that rests partly on structures which only the potential PET-OMat relaxed.", "The potential's own barrier has no value, since the search failed to reach the saddle of a hop that may decide the barrier. Taken as they stand, its energies give 0.33 eV.", "The search follows a limited number of forms and hops, and can miss a lower path. Of 18 candidate hops, 14 were followed to a saddle, and 7 of those proved to be several hops in a row."]}, "run_times": {"this_property": ["The learned potential PET-MAD, relaxations and nudged elastic bands for an interstitial's hops (65 atoms, at least 14 paths, minima and saddles relaxed again with 257 atoms): 25 min on 16 vCPUs (AMD EPYC).", "The learned potential PET-MAD, finite-difference Hessian to precondition DFT's steps, 7 runs (65 atoms): 32 to 57 s each on 4 vCPUs (AMD EPYC), summing to 5.5 min.", "r²SCAN single point, 8 runs (65 atoms, 1 k-point, charged cell): 23 to 37 s each on 4 vCPUs (AMD EPYC), summing to 3.8 min.", "Together these used 7.2 vCPU-hours."]}}